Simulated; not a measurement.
{"formula": "Cs2SnSe3", "space_group": "C2/m", "property": "large polarons", "method": {"name": "r²SCAN+rVV10, by Fröhlich's model and Feynman's solution of it, from the band masses, the Born charges and the vibrations at Γ, with the response to a field in r²SCAN", "program": "dft", "known_error": "In our tests on six simple semiconductors and halides, the electrons' coupling lay within 20% of the value that follows from measurements in five (listed by Devreese, arXiv:cond-mat/0004497) and was half of it in CuCl (whose measured phonon we took from memory), and holes, edges of d or f bands and compounds of Pb, Bi or Po weren't tested."}, "notes": ["Spin–orbit coupling is left out. Where an edge is made of the levels of Sn or Se, other than s levels, it can change that carrier's mass severalfold, and the other values change with the mass.", "Masses are in electron masses, at the polar phonons' energy from each band edge, and α is the Fröhlich coupling. The model leaves out short-range forces, which can trap a carrier whatever its α.", "Here k is in the reciprocal vectors of the cell that is given.", "The remaining notes are on the crystal's structure and ground state.", "The gap in r²SCAN+rVV10 is typically 20 to 30% too narrow, by our tests."], "caution": "Some of these results are doubtful; see the notes after them.", "structure": {"cell": {"a": 14.515, "b": 7.469, "c": 10.479, "beta": 123.91}, "sites": [["Cs", "4i", 0.0863, 0, 0.3662], ["Cs", "4i", 0.3054, 0, 0.1792], ["Sn", "4i", 0.3794, 0, 0.8106], ["Se", "4g", 0, 0.2424, 0], ["Se", "4i", 0.1948, 0, 0.7707], ["Se", "4i", 0.3901, 0, 0.5834]], "relaxed_in": "r²SCAN+rVV10", "starting_structure": "a measured one from the Crystallography Open Database"}, "values": {"electron_frohlich_coupling": null, "electron_polaron_binding_meV": null, "electron_polaron_mass_m_e": null, "hole_frohlich_coupling": null, "hole_polaron_binding_meV": null, "hole_polaron_mass_m_e": null, "mean_longitudinal_polar_phonon_meV": null}, "ground_state": {"method": "r²SCAN+rVV10", "program": "dft", "energy_above_hull_meV_per_atom": 0, "magnetic_order": "none"}, "notes_on_the_results": {"notes": ["A polar vibration is so soft that the coupling depends on small errors in the forces. The lowest polar one lies at 34 cm⁻¹, and its kinetic energy is 68% Cs and 31% Se. Adding (2.5 meV)² to the square of each vibration's energy changes the coupling by more than our limit of 8%.", "ε∞ is 4.01 and ε₀ is 7.39, and 1/ε∞ − 1/ε₀, as a mean over directions, is 0.114. The longitudinal polar modes that screen most lie between 5 and 30 meV. One mean stands for them only roughly. Of all this, only ε∞ counts as a value.", "Electrons, at Γ: the conductivity mass is 0.44, and α uses ⟨√m⟩² = 0.45. Summed over the polar modes, α is 2.54, and with a mean phonon of 13 meV the length √(ħ/2mω) is 24.9 Å. The polaron is bound by 35.5 meV, and its mass is 0.76. None of these numbers for the electrons counts as a value, since they rest on that soft vibration, and since in r²SCAN+rVV10 another valley at a point near k = (1, 0, −0.5), or a flat stretch of the band, lies within 0.05 eV of their edge, and the model leaves that out.", "Holes, at Γ: the conductivity mass is 1.4, and α uses ⟨√m⟩² = 1.7. Summed over the polar modes, α is 4.97, and with a mean phonon of 13 meV the length √(ħ/2mω) is 13.0 Å. The polaron is bound by 71.3 meV, and its mass is 23. With the band's anisotropy, the coupling is taken to add to the polaron's mass as α = 7.20 would in a round band. By direction and band, the masses run from about 0.87 to 3.4 or more, so one mass stands for them only roughly. The polaron's mass is unsure, since at so strong a coupling it rises steeply with any error in α, and the carrier may trap itself. None of these numbers for the holes counts as a value, since they rest on that soft vibration.", "The lowest vibration at Γ, at 15 cm⁻¹, is too near zero to tell whether the crystal would distort."]}, "run_times": {"this_property": ["r²SCAN+rVV10 finite-difference Γ-point phonons with their ground state (12 atoms, 36 k-points): 93 s on 16 vCPUs (AMD EPYC).", "r²SCAN DFPT permittivity and Born charges with their ground state (12 atoms, 36 k-points, further k-points of its own for the field's response): 4.4 min on 4 vCPUs (Intel Xeon 6975P-C).", "r²SCAN+rVV10 single point with band energies, 3 runs (12 atoms, 24 k-points): from 9 s (bands at 22 k-points) to 12 s (bands at 105 k-points) on 16 vCPUs (AMD EPYC), summing to 30 s.", "r²SCAN+rVV10 single point with band energies, 4 runs (12 atoms, 24 k-points, bands at 10 k-points): 18 to 19 s each on 4 vCPUs (AMD EPYC), summing to 73 s.", "Together these used 55 vCPU-minutes."]}}